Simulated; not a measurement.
{"formula": "La6Si2Te3Se", "space_group": "C2/m", "property": "plasma frequency and Fermi velocity", "method": {"name": "r²SCAN+rVV10", "program": "The DFT code and BoltzTraP2 26.3.1", "known_error": "In our tests on 28 metals, its plasma frequencies missed the measured ones by 13% in the median and were mostly too high, most of all in the magnets Fe and FeSn, at 1.7 and 2.6 times the measured."}, "notes": ["BoltzTraP2 interpolated the bands from 1171 irreducible k-points. The sums over the Fermi surface are at 300 K, without spin–orbit coupling. The plasma frequency is Drude's, unscreened. All electrons are taken to have one mean free path λ, which isn't calculated. Correlations that make electrons heavier are left out."], "values": {"plasma_frequency_eV": 3.06, "rms_fermi_velocity_1e5_m_per_s": 5.45, "resistivity_times_mean_free_path_1e-16_ohm_m2": 29.5, "lowest_plasma_frequency_eV": 2.77, "highest_plasma_frequency_eV": 3.28, "resistivity_times_mean_free_path_along_best_axis_1e-16_ohm_m2": 26.4, "resistivity_times_mean_free_path_along_worst_axis_1e-16_ohm_m2": 34.3}, "structure": {"cell": {"a": 19.644, "b": 4.446, "c": 9.038, "beta": 104.61}, "sites": [["La", "4i", 0.1645, 0, 0.6025], ["La", "4i", 0.1726, 0, 0.0688], ["La", "4i", 0.4914, 0, 0.2564], ["Si", "4i", 0.3348, 0, 0.1699], ["Te", "2a", 0, 0, 0], ["Te", "4i", 0.3357, 0, 0.666], ["Se", "2c", 0, 0, 0.5]], "relaxed_in": "r²SCAN+rVV10", "starting_structure": "a calculated one from the Alexandria database"}, "ground_state": {"method": "r²SCAN+rVV10", "program": "dft", "energy_above_hull_meV_per_atom": 10, "magnetic_order": "none"}, "notes_on_the_results": {"notes": ["The plasma frequency is 3.28 eV along b, 3.11 at 18° from [101] and 2.77 at 24° from [10−1], with a root mean square of 3.06. On their own k-mesh, these sums have 0.38 states per eV and atom at the Fermi level.", "The resistivity times λ is 26.4 × 10⁻¹⁶ Ω m² along b, 28.8 at 20° from [101] and 34.3 at 22° from [10−1], with a harmonic mean of 29.5."]}, "run_times": {"this_property": ["r²SCAN+rVV10 single point with band energies, 7 runs (12 atoms, 135 k-points): from 18 s (bands at 64 k-points) to 72 s (bands at 1,171 k-points) on 16 vCPUs (AMD EPYC), summing to 4.2 min.", "BoltzTraP2, band interpolation and Boltzmann transport, 4 runs (12 atoms, 4 bands): from 2 s (64 irreducible k-points) to 7 s (1,171 irreducible k-points) on 4 vCPUs (Intel Xeon), summing to 15 s.", "Together these used 68 vCPU-minutes."]}}